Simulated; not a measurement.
{"formula": "ZrO2", "space_group": "P4_2/nmc", "property": "a dopant's or impurity's charge states, levels and formation energy", "of": {"defect": "K on Zr's site"}, "series": ["Guests on Zr's site in ZrO2 (P4_2/nmc)", "K on Zr's site in different crystals"], "results": {"r²SCAN": {"method": {"name": "r²SCAN supercell at one k-point, searched from several starting structures in PBEsol, corrected for its size, and set against HSE06's band edges, with the energies of the states that are stable or nearly so from a larger supercell of 144 atoms", "program": "VASP 6.6.1 for the supercells and the alignment of the band edges, and our DFT code for the host's permittivities, gap in HSE06 and competing phases, with our own scripts for the search, the relaxations and the size correction", "known_error": "As it's run here, against 16 measured levels of s and p elements on a site (12 in Si or Ge), this method was 0.09 eV off on average, or 7% of the gap (34% at worst), where guessing mid-gap is 31% off. That passed our mark. It gave no value for 2 more. The tests of the method as it's run here weren't blind: the calculation, and our rules for which values count, were refined after results on those cases had been seen, though nothing was fitted to them. Formation energies were checked only for 8 interstitial 3d metals in Si, and were 0.43 eV (16%) from measured ones on average, and mostly too low.", "formation_energies": "They are VASP's, all lowered by 0.09 eV, which is our DFT code's difference from it on single points at a charge of −3, each with its own elements. That is because VASP's PAW files here are lighter."}, "values": {"host_band_gap_in_HSE06_eV": 5.71, "stable_charges": [-1, -3], "further_charges_may_be_stable": true, "transition_levels": [{"charges": "-1/-3", "above_valence_band_eV": 1.71, "below_conduction_band_eV": 4.0}], "formation_energy_with_fermi_level_at_valence_band_top_eV": {"-1": 6.6, "-2": 8.79, "-3": 10.02}, "formation_energy_with_fermi_level_in_mid_gap_eV": 1.45, "growth_for_these_energies": {"favours_the_defect": "most", "chemical_potentials_from_elements_at_0_K_eV": {"K": -2.27, "Zr": -8.96}, "in_equilibrium_with": ["O₂ gas at 1000 K and 1 bar", "solid K₄Zr₅O₁₂ from the Materials Project"]}, "capture_of_a_carrier": {"charge_before": -1, "captures": "electron", "zero_phonon_line_eV": 3.52, "relaxation_energy_eV": null, "mean_phonon_energy_meV": null, "huang_rhys_factor": null, "classical_barrier_to_nonradiative_capture_eV": null, "emission_peak_if_radiative_eV": null, "emission_width_at_300_K_eV": null}}, "bader_charges": {"method": "Bader's partition of r²SCAN's density in our DFT code, on VASP's structures and spins, in units of e. They are usually much smaller than formal charges.", "by_the_cell's_charge": {"−1": {"guest": 0.81, "atom_that_it_replaces": 2.7, "nearest_neighbours": [{"element": "O", "count": 8, "mean_charge": -1.27, "in_the_perfect_crystal": -1.35}]}, "−3": {"guest": 0.79, "atom_that_it_replaces": 2.7, "nearest_neighbours": [{"element": "O", "count": 8, "mean_charge": -1.35, "in_the_perfect_crystal": -1.35}]}}}, "second_code": {"method": "Our DFT code repeated the stable states in r²SCAN as single points on VASP's structures and spins, with its own PAW files and its own energies of the elements. It then searched each for a lower electronic state, with the spin free and the atoms held. The structures, the band edges, any change in a larger supercell and any hydrogen-like estimate are taken from the first calculation, so those aren't checked.", "levels_above_valence_band": {"(−1/−3)": {"VASP_eV": 1.71, "dft_eV": 1.72, "difference_as_percent_of_the_gap": 0.1}}, "formation_energy_from_the_elements_in_mid_gap": {"VASP_eV": 8.23, "dft_eV": 8.15, "difference_as_percent": -1.0}, "search_by_charge": {"−1": "It found no state more than 0.05 eV lower.", "−3": "It found no state more than 0.05 eV lower."}}}, "HSE06": {"method": {"name": "HSE06 supercell at one k-point, with the atoms relaxed from where r²SCAN left them after a search in PBEsol, and corrected for its size, with r²SCAN's changes of energy in a larger supercell of 144 atoms", "program": "Our DFT code, after the semilocal runs in VASP 6.6.1, with our own scripts for the search, the relaxations and the size correction", "known_error": "As it's run here, against 18 measured levels of s and p elements on a site (13 in Si or Ge), this method was 0.08 eV off on average, or 9% of the gap (36% at worst), and mostly too high, where guessing mid-gap is 32% off. That passed our mark. The tests of the method as it's run here weren't blind: the calculation, and our rules for which values count, were refined after results on those cases had been seen, though nothing was fitted to them."}, "values": {"host_band_gap_eV": 5.71, "stable_charges": null, "transition_levels": [{"charges": "0/-1", "above_valence_band_eV": null, "below_conduction_band_eV": null}, {"charges": "-1/-3", "above_valence_band_eV": 1.83, "below_conduction_band_eV": 3.88}]}}, "DD-RSH-CAM": {"method": {"name": "DD-RSH-CAM supercell at one k-point, with the atoms relaxed from where r²SCAN left them after a search in PBEsol, and corrected for its size, with r²SCAN's changes of energy in a larger supercell of 144 atoms", "program": "Our DFT code, after the semilocal runs in VASP 6.6.1, with our own scripts for the search, the relaxations and the size correction", "known_error": "As it's run here, against 16 measured levels of s and p elements on a site (13 in Si or Ge), this method was 0.10 eV off on average, or 10% of the gap (42% at worst), and mostly too high, where guessing mid-gap is 31% off. That passed our mark. It gave no value for 2 more. The tests of the method as it's run here weren't blind: the calculation, and our rules for which values count, were refined after results on those cases had been seen, though nothing was fitted to them."}, "values": {"host_band_gap_eV": 6.64, "stable_charges": null, "transition_levels": [{"charges": "0/-1", "above_valence_band_eV": null, "below_conduction_band_eV": null}, {"charges": "-1/-3", "above_valence_band_eV": 2.49, "below_conduction_band_eV": 4.14}]}}}, "formation_energy_from_the_elements_in_mid_gap": {"about": "The guest comes from its element at 0 K, and any atom that it replaces returns to its own, so no compound limits their chemical potentials. The Fermi level is in the middle of HSE06's gap, and each method has its own lowest charge there. The elements have r²SCAN's structures and magnetic orders in each method, but for weak moments and moves worth under 0.05 eV, and any change that r²SCAN found in a larger supercell is added in each. Unless it's noted otherwise, the r²SCAN and rev-vdW-DF2 values are VASP's, shifted by our DFT code's difference from it on single points in r²SCAN. The HSE06 value comes from the same code and supercells as its levels, with no dispersion forces. The rev-vdW-DF2 value comes from single points in VASP on r²SCAN's structures and spins, at each charge within 0.5 eV of the lowest in r²SCAN. HSE06's and rev-vdW-DF2's formation energies haven't been checked against measurements. HSE06's value rests on elemental Zr, and a hybrid is poorly suited to a metal with partly filled d bands.", "r²SCAN": {"program": "VASP, shifted towards our DFT code", "charge": -3, "energy_eV": 8.15}, "HSE06": {"program": "our DFT code", "charge": -3, "energy_eV": 8.23, "by_charge_with_fermi_level_at_valence_band_top_eV": {"−1": 13.15, "−3": 16.8}}, "rev-vdW-DF2": {"program": "VASP, shifted towards our DFT code", "charge": -3, "energy_eV": 7.46}, "agreement": {"on_the_sign": "they agree", "spread_eV": 0.77, "spread_as_percent_of_the_mean_size": 10}}, "explaining_quantities": {"about": "These are for the first supercell, and the charges that came out stable, except those whose energy is only an estimate. Each functional relaxes from the last one's structure, and stops once it's predicted to gain under 8 meV more (16 in r²SCAN, after its first step), so distances may be a few hundredths of an Å off its own minimum, or still the last one's. One k-point can split bonds that should be equal, by as much as 6% for a soft centre in a narrow gap, and so a splitting of that size doesn't show a real distortion. A guest's move off its site may be false too. Orbitals are Kohn–Sham ones at the supercell's one k-point, which misses the band edges, and count from that functional's own valence-band top with no correction for the cell's charge, so they aren't transition levels. The nearest atoms needn't all be bonded.", "host_band_edges_on_r²SCAN's_structure_with_the_mean_potentials_aligned": {"r²SCAN": {"valence_band_top_eV": 0.0, "conduction_band_bottom_eV": 4.59}, "HSE06": {"valence_band_top_eV": -0.72, "conduction_band_bottom_eV": 4.99}}, "host_static_permittivity_in_r²SCAN_principal_values": [18.0, 76.2, 76.2], "r²SCAN": {"moments_and_shares": "within VASP's atomic spheres", "nearest_atoms_of_the_replaced_atom_Å": {"O": [2.08, 2.08, 2.08, 2.08, 2.39, 2.39, 2.39, 2.39]}, "by_charge": {"-1": {"nearest_atoms_Å": {"O": [2.41, 2.47, 2.48, 2.48, 2.53, 2.54, 2.7, 2.72]}, "guest_off_its_site_Å": 0.22, "largest_move_of_a_host_atom_Å": 1.21, "the_cell's_moment_μB": 0, "highest_filled_orbital": {"eV": 0.09, "percent_on_the_guest": 1}, "lowest_empty_orbital": {"eV": 4.02, "percent_on_the_guest": 3}}, "-3": {"no_atom_moved_in_this_functional": true, "nearest_atoms_Å": {"O": [2.55, 2.55, 2.55, 2.56]}, "guest_off_its_site_Å": 0.02, "largest_move_of_a_host_atom_Å": 0.37, "the_cell's_moment_μB": 0, "highest_filled_orbital": {"eV": 0.01, "percent_on_the_guest": 1}, "lowest_empty_orbital": {"eV": 4.7, "percent_on_the_guest": 0}}}}, "HSE06": {"moments_and_shares": "Hirshfeld's and Voronoi's, in our DFT code", "nearest_atoms_of_the_replaced_atom_Å": {"O": [2.07, 2.07, 2.07, 2.07, 2.4, 2.4, 2.4, 2.4]}, "by_charge": {"-1": {"is_settled": false, "nearest_atoms_Å": {"O": [2.49, 2.49, 2.5, 2.55, 2.56, 2.72, 2.77]}, "guest_off_its_site_Å": 0.22, "largest_move_of_a_host_atom_Å": 1.25, "the_cell's_moment_μB": 0, "highest_filled_orbital": {"eV": 0.04, "percent_on_the_guest": 0}, "lowest_empty_orbital": {"eV": 5.71, "percent_on_the_guest": 2}}, "-3": {"is_settled": false, "nearest_atoms_Å": {"O": [2.43, 2.43, 2.43, 2.44, 2.55, 2.56, 2.56, 2.56]}, "guest_off_its_site_Å": 0.02, "largest_move_of_a_host_atom_Å": 0.38, "the_cell's_moment_μB": 0, "highest_filled_orbital": {"eV": -0.07, "percent_on_the_guest": 0}, "lowest_empty_orbital": {"eV": 5.82, "percent_on_the_guest": 0}}}}, "DD-RSH-CAM": {"moments_and_shares": "Hirshfeld's and Voronoi's, in our DFT code", "nearest_atoms_of_the_replaced_atom_Å": {"O": [2.06, 2.06, 2.06, 2.06, 2.41, 2.41, 2.41, 2.41]}, "by_charge": {"-1": {"is_settled": false, "nearest_atoms_Å": {"O": [2.5, 2.5, 2.51, 2.57, 2.57, 2.72, 2.81]}, "guest_off_its_site_Å": 0.2, "largest_move_of_a_host_atom_Å": 1.27, "the_cell's_moment_μB": 0, "highest_filled_orbital": {"eV": 0.01, "percent_on_the_guest": 0}, "lowest_empty_orbital": {"eV": 6.73, "percent_on_the_guest": 2}}, "-3": {"is_settled": false, "nearest_atoms_Å": {"O": [2.44, 2.44, 2.44, 2.44, 2.56, 2.56, 2.56, 2.57]}, "guest_off_its_site_Å": 0.02, "largest_move_of_a_host_atom_Å": 0.4, "the_cell's_moment_μB": 0, "highest_filled_orbital": {"eV": -0.07, "percent_on_the_guest": 0}, "lowest_empty_orbital": {"eV": 6.75, "percent_on_the_guest": 0}}}}}, "structure": {"host": {"relaxed_in": "r²SCAN", "relaxed_by": "our DFT code", "origin_choice": 2, "cell": {"a": 3.601, "c": 5.227}, "sites": [["Zr", "2a", 0.75, 0.25, 0.75], ["O", "4d", 0.25, 0.25, 0.0532]], "starting_structure": "a calculated one from the Materials Project"}, "defect_in_r²SCAN": {"supercell_vectors_Å": [[3.601, 7.202, -5.227], [3.601, 7.202, 5.227], [7.202, -3.601, -5.227]], "the_16_nearest_atoms_from_the_guest_by_charge_Å": {"-1": [["O", -2.0, 0.12, -1.35], ["O", 1.97, 0.15, 1.48], ["O", 2.05, 0.23, -1.37], ["O", -0.05, 2.2, 1.15], ["O", 0.01, -1.83, -1.75], ["O", -2.0, 0.22, 1.56], ["O", 0.08, 2.14, -1.66], ["O", -0.94, -2.36, 0.99], ["Zr", -3.53, 0.2, -0.06], ["Zr", -1.82, -1.49, 2.69], ["Zr", 1.64, 1.98, 2.49], ["Zr", 3.58, 0.07, -0.05], ["Zr", 0.04, -3.6, -0.44], ["Zr", 2.01, -1.58, 2.59], ["Zr", -1.81, -1.61, -2.74], ["Zr", 1.82, -1.62, -2.76]], "-3": [["O", 0.01, -2.06, 1.26], ["O", -0.03, 2.06, 1.27], ["O", -2.05, -0.03, -1.28], ["O", 2.06, 0.04, -1.28], ["O", 0.0, 1.96, -1.62], ["O", 0.0, -1.96, -1.63], ["O", 1.96, 0.0, 1.63], ["O", -1.98, -0.01, 1.62], ["Zr", 3.56, -0.07, 0.04], ["Zr", 0.02, 3.56, -0.06], ["Zr", -3.56, 0.04, 0.03], ["Zr", -0.02, -3.57, -0.06], ["Zr", -1.79, 1.7, -2.64], ["Zr", 1.68, 1.79, 2.66], ["Zr", 1.79, -1.73, -2.63], ["Zr", -1.7, -1.81, 2.65]]}}}, "notes": {"on all the methods": ["Charges from −1 to −3 were calculated, in a supercell of 60 atoms whose images lie 9.6 Å apart. There, at one mean-value k-point, away from Γ, VASP relaxed 43 defect structures with PBEsol, and then, with r²SCAN, the best at each charge that the defect held. A relaxation stops, often at its first step in the second functional, once it is predicted to gain under 4 meV more in the first or 8 meV in the second (16 after its first step), and that gain is counted. One that runs out of steps may have up to 50 meV left. The size correction (after Kumagai and Oba) uses a static permittivity of 18 to 76 by axis. Of the structures in PBEsol, 28 began from random distortions, at charges of −1, −2 and −3, and 19 of these came to no usable end. Where PBEsol left other forms near the best there, the lowest few were relaxed in r²SCAN too. That stage, with its finds carried to nearby charges, lowered the first supercell's own state by 0.95 eV at −1 and 0.15 eV at −2.", "This K has no valence electron left to give once the defect's charge is −3, so at −1 the further holes are on the host's atoms.", "Only the nearest neighbours are listed, so longer bonds may be left out.", "Every value leaves out spin–orbit coupling, which in r²SCAN hardly changes the host's gap.", "The host was relaxed with its symmetry kept. On a coarser k-mesh that both codes took, VASP's gap with the supercell's PAW files differs from our DFT code's in HSE06 by +0.002 eV (+0.0%), and in DD-RSH-CAM by +0.007 eV (+0.1%).", "DD-RSH-CAM's share of exact exchange comes from the electronic permittivity in r²SCAN, and wasn't made self-consistent. Fitted to the screening in the random-phase approximation on r²SCAN's bands, its inverse range is 1.49 Å⁻¹.", "The search can still miss a lower structure. In 91 settled defects of a random sample, twelve further random starting structures at each charge that they held lowered the least energy at some Fermi level by over 0.1 eV in 11, in r²SCAN's first supercell. The median of those falls was 0.4 eV (17% of the gap), and the largest 1.9 eV. Counting unstable charges too, 27 of 424 states fell by over 0.1 eV. This record's values include no such further random structures.", "At a charge of −2, the stage with random starts replaced the search's earlier state, for a gain of under 0.5 eV. That earlier state didn't go on to any larger supercell or hybrid, where it could be the lower. ", "To scale any error here, 0.1 eV is 1.8% of this crystal's gap in HSE06. The tests and other runs of ours that the methods' notes cite mostly used earlier builds of the programs."], "on r²SCAN": ["Aligned by the mean electrostatic potential, HSE06's valence-band top lies 0.72 eV below r²SCAN's, and its conduction-band bottom 0.40 eV above r²SCAN's, whose gap is 4.59 eV with the supercell's settings. Unless it is said below, a deep level stays put while those edges move, so its depth changes by that edge's shift.", "With r²SCAN, VASP also relaxed the states that are stable or nearly so in a larger supercell, of 144 atoms whose images lie 12.7 Å apart, and corrected them likewise. That changed their energies by −0.05 eV at −1, +0.05 eV at −2 and +0.17 eV at −3. The results include those changes, while the structures and the relaxation that follows a capture are the first cell's. Any other charge takes the change of the nearest one that was repeated. Counting from the valence-band top, the first cell alone gave (0/−1) not settled; (−1/−3) at 1.60 eV. A still larger cell might move (−1/−3) and the formation energy by up to as much again, either way.", "The level (−1/−3) takes more than one electron at once (negative U), and there the charge −2 lies 0.48 eV higher. It isn't known whether the defect can turn positive.", "At a charge of −1, it has 8 O at 2.41 to 2.72 Å, where Zr had 8 O at 2.07 to 2.40 Å, and one O atom has moved 1.2 Å away from the defect's site, and two O have formed a bond of 1.49 Å.", "At a charge of −1 the defect can capture an electron from the conduction-band bottom, which frees 3.52 eV. The atoms then move, by 4.0 amu^½ Å in mass-weighted distance. Any error in HSE06's gap passes into these energies. This capture is at the level (−1/−2), 2.18 eV above the valence-band top and 3.52 eV below the conduction-band bottom. That isn't among the levels above, since the state at a charge of −2 misses being stable by 0.48 eV where it comes nearest. In that state, with one unpaired electron and 84% of the atoms' spin on two O, it has 8 O at 2.41 to 2.60 Å, where Zr had 8 O at 2.07 to 2.40 Å, and one O atom has moved 0.7 Å away from the defect's site. With the atoms held, the captured electron's level lies near its band as the supercell's own run has that, which needn't be at the edge from which these energies count. So it may be mixed with that band's states, which would weaken the forces, and the relaxation energy, the phonons' energy, the Huang–Rhys factor, the barrier and any emission aren't settled. In our tests of an earlier version of this method in GaN, emission peaks were 0.15 to 0.9 eV too low, or 4 to 26% of its gap.", "These further numbers aren't settled. With a calculated band mass of 1.5 free-electron masses, a hydrogen-like model would bind the hole at a charge of 0 by under 0.01 eV.", "No charge more positive than −1 was calculated. The defect may rearrange again to take more carriers, so which of those are stable isn't known.", "These numbers aren't settled, and are only for information. With the Fermi level at the valence-band top, the formation energy came out at 6.59 eV or less at a charge of 0. A bound isn't a run's energy, but that of the next charge with a weakly bound carrier added.", "O₂ is taken as no richer than at 1000 K and 1 bar, and all else is at 0 K. With the Fermi level less than 2.37 eV below the conduction-band bottom its energy is below zero, so it would form until it had pushed the Fermi level back.", "HSE06 often makes so wide a gap too narrow, by a few tenths of an eV or, in the widest, by over 2 eV, so levels may lie further from one edge or both than is given, and one just inside the true gap may be missed. The edges' error also passes into the formation energies of charged states, and of those with a shallow or localised carrier.", "The chemical potentials rest on energies at 0 K in r²SCAN, by our DFT code, of the elements, the host and any competing phases, each relaxed within its symmetry and searched for lower magnetic states in small cells. Those phases were picked from lists of known and predicted crystals by earlier calculations and learned potentials' estimates, so one may have been missed. Unmeasured cells that seem to be only the host with a little of the guest weren't counted.", "Between the charges −1 and −3 this K's Bader charge changes by only 0.02 e, so the carriers that make that difference probably lie mostly on the host's atoms."], "on HSE06": ["Our DFT code then relaxed the perfect cell and four of the defect's structures in HSE06, on the same lattice. The perfect cell's atoms moved by up to 0.02 Å, which gained 0.02 eV, and the defect's structures were given the same moves beforehand. The valence-band top and the gap of 5.71 eV are HSE06's by our DFT code for the crystal's own cell, whose atoms were relaxed likewise, but on a k-mesh and with its symmetry kept. That hardly changed the gap.", "The study in r²SCAN has these doubts. No charge more positive than −1 was calculated. The defect may rearrange again to take more carriers, so which of those are stable isn't known. The hybrid started only from its structures, so a level beside a charge of 0 isn't settled here either.", "At each structure's end our DFT code searched for a lower electronic state, with the net spin free. The atoms were held in that search, so it can miss a state that is lower only once they have moved. For the states that count it found none more than 0.03 eV lower.", "With r²SCAN, VASP also relaxed the states that are stable or nearly so in a larger supercell, of 144 atoms whose images lie 12.7 Å apart, and corrected them likewise. That changed their energies by −0.05 eV at −1, +0.05 eV at −2 and +0.17 eV at −3. HSE06 wasn't run in that cell, and its energies at those charges are given the same changes. A still larger cell might move a level by up to as much again, either way. Any other charge takes the change of the nearest one that was repeated.", "As the Fermi level rises through the gap, the defect's charge seems to go from 0 to −1, then −3. (0/−1) isn't settled: at a charge of 0, its hole might trap itself in so polar a crystal, and no distortion that would trap it was calculated. (−1/−3) lies 1.83 eV above the valence-band top and 3.88 eV below the conduction-band bottom. It takes more than one electron at once (negative U), and there the charge −2 lies 0.66 eV higher. It isn't known whether the defect can turn positive.", "Counting from the valence-band top, the study from r²SCAN's energies, in the same gap, has (0/−1) not settled; (−1/−3) at 1.71 eV. Not all of that study's levels are settled.", "At a charge of −3, it has 8 O at 2.43 to 2.56 Å, where Zr had 8 O at 2.07 to 2.41 Å.", "The defect's own relaxation in HSE06 gained 0.08 eV at −1, 0.18 eV at −2 and 0.02 eV at −3.", "HSE06 often makes so wide a gap too narrow, by a few tenths of an eV or, in the widest, by over 2 eV, so levels may lie further from one edge or both than is given, and one just inside the true gap may be missed."], "on DD-RSH-CAM": ["Our DFT code then relaxed the perfect cell and four of the defect's structures in DD-RSH-CAM, on the same lattice. The perfect cell's atoms moved by up to 0.03 Å, which gained 0.08 eV, and the defect's structures were given the same moves beforehand. The valence-band top and the gap of 6.64 eV are DD-RSH-CAM's by our DFT code for the crystal's own cell, whose atoms were relaxed likewise, but on a k-mesh and with its symmetry kept. That widened the gap by 0.03 eV. DD-RSH-CAM's share of exact exchange falls from 100% at short range to 20% at long range, which is the inverse of the crystal's electronic permittivity, and is half way between at 0.3 Å. Where a band edge is made of d levels whose shell isn't full, DD-RSH-CAM's gap can be far too wide: by 1 to 3 eV in the monoxides from MnO to NiO (Liu et al., 2020, J. Phys.: Condens. Matter 32, 015502). In our tests it is 0.7 eV too wide in TiO₂, whose shell is empty, and in LiCoO₂, whose cobalt has no moment, it is 6.5 eV where HSE06 gives 4.2.", "The study in r²SCAN has these doubts. No charge more positive than −1 was calculated. The defect may rearrange again to take more carriers, so which of those are stable isn't known. The hybrid started only from its structures, so a level beside a charge of 0 isn't settled here either.", "At each structure's end our DFT code searched for a lower electronic state, with the net spin free. The atoms were held in that search, so it can miss a state that is lower only once they have moved. For the states that count it found none more than 0.03 eV lower.", "With r²SCAN, VASP also relaxed the states that are stable or nearly so in a larger supercell, of 144 atoms whose images lie 12.7 Å apart, and corrected them likewise. That changed their energies by −0.05 eV at −1, +0.05 eV at −2 and +0.17 eV at −3. DD-RSH-CAM wasn't run in that cell, and its energies at those charges are given the same changes. A still larger cell might move a level by up to as much again, either way. Any other charge takes the change of the nearest one that was repeated.", "As the Fermi level rises through the gap, the defect's charge seems to go from 0 to −1, then −3. (0/−1) isn't settled: at a charge of 0, its hole might trap itself in so polar a crystal, and no distortion that would trap it was calculated. (−1/−3) lies 2.49 eV above the valence-band top and 4.14 eV below the conduction-band bottom. It takes more than one electron at once (negative U), and there the charge −2 lies 0.54 eV higher. It isn't known whether the defect can turn positive.", "Counting from the valence-band top, the study from r²SCAN's energies, in HSE06's gap of 5.7 eV, has (0/−1) not settled; (−1/−3) at 1.71 eV. That puts (−1/−3) 4.00 eV below HSE06's conduction-band bottom. Not all of that study's levels are settled.", "The defect's own relaxation in DD-RSH-CAM gained 0.18 eV at −1, 0.26 eV at −2 and 0.05 eV at −3."]}, "run_times": ["HSE06 single point, with a search for lower states, in our DFT code (60 atoms): 186 s on 8 vCPUs (AMD EPYC).", "HSE06 relaxation, with a search for lower states, in our DFT code, 6 runs (60 atoms): 112 to 1,908 s each on 8 vCPUs (AMD EPYC, Intel Xeon).", "HSE06 band edges of the host in our DFT code (6 atoms): 7 s on 16 vCPUs (AMD EPYC).", "HSE06 relaxation of the host's own cell in our DFT code (6 atoms): 18 s on 8 vCPUs (AMD EPYC).", "HSE06 band edges of the host in our DFT code (6 atoms): 16 s on 8 vCPUs (AMD EPYC).", "DD-RSH-CAM single point, with a search for lower states, in our DFT code (60 atoms): 276 s on 8 vCPUs (AMD EPYC).", "DD-RSH-CAM relaxation, with a search for lower states, in our DFT code, 6 runs (60 atoms): 160 to 1,621 s each on 8 vCPUs (AMD EPYC, Intel Xeon).", "DD-RSH-CAM band edges of the host in our DFT code (6 atoms): 8 s on 16 vCPUs (AMD EPYC).", "DD-RSH-CAM relaxation of the host's own cell in our DFT code (6 atoms): 31 s on 8 vCPUs (Intel Xeon).", "DD-RSH-CAM band edges of the host in our DFT code (6 atoms): 13 s on 8 vCPUs (AMD EPYC).", "HSE06 single point of a reference in our DFT code, 2 runs (1 to 2 atoms): 16 to 41 s each on 8 vCPUs (AMD EPYC).", "r²SCAN single point, with a search for lower states, in our DFT code, 3 runs (60 atoms): 40 to 43 s each on 8 vCPUs (AMD EPYC, Intel Xeon).", "r²SCAN single point of a reference in our DFT code, 2 runs (1 to 2 atoms): 4 to 8 s each on 8 vCPUs (AMD EPYC)."]}